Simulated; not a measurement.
{"formula": "Ti8ON7", "space_group": "Fm-3m", "property": "a calculation that gave no result", "of": {"calculation": "a search for hops in a learned potential", "settings": {"ion": "O", "by": "interstitial"}}, "method": {"name": "a search for hops in a learned potential, for the crystal as relaxed in r²SCAN", "program": "UPET 0.3.1, and the DFT code"}, "structure": {"cell": {"a": 8.483}, "sites": [["Ti", "8c", 0.25, 0.25, 0.25], ["Ti", "24e", 0.2612, 0, 0], ["O", "4a", 0, 0, 0], ["N", "4b", 0.5, 0.5, 0.5], ["N", "24d", 0, 0.25, 0.25]], "relaxed_in": "r²SCAN", "starting_structure": "an ordered model of a disordered alloy, made by putting other elements into a structure from the Materials Project or the Crystallography Open Database and relaxing it with the learned potential PET-OMat"}, "ground_state": {"method": "r²SCAN", "program": "dft", "energy_above_hull_meV_per_atom": 2, "magnetic_order": "none"}, "notes_on_the_results": {"notes": ["No barrier is given for interstitial O, since the search in the learned potential failed to reach the saddle of a hop that may decide the barrier, and a second search, in PET-OMat, gave no sound path either. So DFT had no sound path to calculate. The search ran in the learned potential PET-MAD, in a supercell of 64 atoms that repeats every 8.5 Å, with the crystal's lattice held. The interstitial and its saddles were then relaxed again in a cell of 256 atoms (14.7 Å), whose energies are given. The interstitial is at (0.11, 0.11, 0.11), with 4 Ti at 1.89 to 1.95 Å and 3 N at 2.21 Å. Energies are counted from the interstitial's lowest form. The lowest hops are one in which 2 atoms move together, by 1.62 and 1.62 Å, with its saddle at 0.41 eV; another in which 2 atoms move together, by 1.62 and 1.62 Å, at 1.00 eV (1.61 in the smaller cell); one of 1.87 Å along ⟨100⟩, at 1.01 eV (1.64 in the smaller cell). Of 6 candidate hops, 4 were followed to a saddle, and 1 of those proved to be several hops in a row. Halfway along, and roughly relaxed by the potential in the smaller cell, one hop whose saddle wasn't reached lies at 2.02 eV. The search broke down there, so that is no result. Its band had its highest image at 18.35 eV when given up, which is no result either. The search was then repeated with PET-OMat as the potential. As the potential relaxes them, without DFT, the hops that it followed to a saddle cross the crystal in all three directions at 1.63 eV, which is at best an upper limit. That figure doesn't count as a value. Halfway along, and roughly relaxed by the potential in the smaller cell, one hop whose saddle wasn't reached lies at 1.83 eV. The search broke down there, so that is no result. Its band had its highest image at 15.55 eV when given up, which is no result either. Every barrier, place, length and energy here, but the perfect crystal's, comes from structures that the learned potential relaxed and DFT didn't. Fixed settings of the search for hops, unless a run says otherwise: BFGS relaxes the defect's forms to 0.015 eV/Å or for 150 steps, whichever comes first. A band starts with 5 to 9 images between its ends, and has springs of 1 eV/Å² and the improved tangent. FIRE moves it to 0.3 eV/Å or for 25 steps, and then, with its top image climbing and looser limits for the others, to 0.04 eV/Å or for 80 steps. A band that passes a resting place is split there. A top image that hasn't settled is then moved on its own, by BFGS. A hop is given up if its ends relax to other places, if over 0.12 eV/Å is left on its top image, or if an atom jumps over 2.2 Å between images. In a larger cell BFGS relaxes each form and saddle to 0.01 eV/Å or for 110 steps, with a saddle kept from moving along its band. Any band still running 120 minutes into the search is stopped, and so is any relaxation at 180 minutes. Within one search, any second potential only recalculates the energies, with no atom moved, and its figures aren't given here."]}, "run_times": {"this_calculation": ["The learned potential PET-MAD, relaxations and nudged elastic bands for an interstitial's hops (65 atoms, at least 4 paths, minima and saddles relaxed again with 257 atoms): 20 min on 16 vCPUs (Intel Xeon).", "The learned potential PET-OMat, relaxations and nudged elastic bands for an interstitial's hops (65 atoms, at least 5 paths, minima and saddles relaxed again with 257 atoms): 14 min on 16 vCPUs (Intel Xeon).", "Together these used 8.9 vCPU-hours."]}}